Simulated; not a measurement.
{"formula": "LiAl(PO4)(OH)", "space_group": "P-1", "property": "the electronic and static permittivities, Born charges and optical vibrations at Γ", "method": {"name": "the dielectric response, starting from the crystal as relaxed in r²SCAN+D4", "program": "our DFT code", "run_in": "r²SCAN+D4", "as_run": ["Our DFT code calculated the response to a field by perturbation theory in r²SCAN, and the vibrations at Γ from displacements in r²SCAN+D4, for the relaxed crystal."], "by_quantity": ["birefringence: r²SCAN, of the electrons alone, at long wavelengths; in size", "electronic permittivity: r²SCAN", "refractive index: r²SCAN, of the electrons alone, at long wavelengths"], "in_general": "Perturbation theory gives the electronic permittivity and, except in most magnets, the Born charges. Where it can't take the ground state's functional, another stands in. Harmonic vibrations give the ions' part. Against measurements, r²SCAN's electronic permittivity was typically 5% off (HSE06's 2%), at worst 31% high or 66% low, and the top frequency 3%. Across 120 crystals, r²SCAN's static permittivity was typically 4% off below 20, and 21% above. Our DFT code gives the electrons' response and force constants. A repeat uses VASP. Our own scripts take slopes where runs give only forces or Berry phases, impose symmetry and sum rules, find the modes, and apply Gonze and Lee's formulas."}, "notes": ["Our DFT code calculated the response to a field by perturbation theory in r²SCAN, and the vibrations at Γ from displacements in r²SCAN+D4, for the relaxed crystal."], "values": {"electronic_permittivity": "2.64 (in r²SCAN)", "static_permittivity": 6.8, "refractive_index": "1.626 (in r²SCAN)", "birefringence": "0.029 (in r²SCAN)", "lowest_optical_vibration_at_Γ_in_cm⁻¹": 145, "highest_vibration_at_Γ_without_the_longitudinal_shift_in_cm⁻¹": 3544, "highest_vibration_at_Γ_with_the_longitudinal_shift_in_cm⁻¹": 3569}, "structure": {"cell": {"a": 5.014, "b": 5.177, "c": 7.012, "alpha": 106.55, "beta": 109.34, "gamma": 97.92}, "sites": [["Li", "2i", 0.2508, 0.6093, 0.1837], ["Al", "1a", 0, 0, 0], ["Al", "1b", 0, 0, 0.5], ["H", "2i", 0.3425, 0.0712, 0.3479], ["P", "2i", 0.3253, 0.6402, 0.7675], ["O", "2i", 0.1193, 0.6714, 0.8899], ["O", "2i", 0.1401, 0.96, 0.2749], ["O", "2i", 0.2606, 0.7885, 0.6035], ["O", "2i", 0.3052, 0.3308, 0.6617], ["O", "2i", 0.3563, 0.2383, 0.0707]], "relaxed_in": "r²SCAN+D4", "starting_structure": "a measured one from the Crystallography Open Database"}, "notes_on_the_results": {"notes": ["Electronic permittivity ε∞, with the ions held: principal values of 2.60, 2.63 and 2.70, with a mean of 2.64. Well below the gap and above the vibrations, the mean gives a refractive index of 1.626, and the birefringence is 0.029.", "Born charges in e, as means over directions, with their range over an element's sites: Li +1.09, Al +3.12 to +3.23, H +0.55, P +3.44, O −1.71 to −1.49.", "Static permittivity, with the ions free and the cell held: principal values of 6.33, 6.80 and 7.32, with a mean of 6.81. Of the 4.17 that the ions add to the mean, 0.56 comes from the vibration at 457 cm⁻¹ (kinetic energy 44% Al and 43% O), 0.47 from that at 471 cm⁻¹ (61% O and 29% Al) and 0.38 from that at 379 cm⁻¹ (61% Al, 25% O and 12% Li). The lowest vibration that adds 0.1 or more is at 250 cm⁻¹ (73% Li and 16% Al), and adds 0.29. The polar vibrations' mean frequency, weighted by what each adds and taken over inverse squares, is 397 cm⁻¹. That leaves out those under 199 cm⁻¹, which together add only 0.10.", "Optical vibrations at Γ, without the longitudinal shift, run from 145 to 3544 cm⁻¹, and number 51. The lowest one's kinetic energy is 88% O and 10% P, and the highest one's 94% H. With the field that a long polar wave brings, the highest frequency in any direction is 3569 cm⁻¹."]}, "run_times": {"this_calculation": ["Our DFT code, r²SCAN+D4 finite-difference Γ-point phonons with their ground state (18 atoms, 72 k-points): 2.4 min on 16 vCPUs (AMD EPYC).", "Our DFT code, r²SCAN DFPT permittivity and Born charges with their ground state (18 atoms, 72 k-points, further k-points of its own for the field's response): 15 s on 16 vCPUs (AMD EPYC).", "Together these used 42 vCPU-minutes."]}}